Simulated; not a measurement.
{"formula": "K2Pb(SeO4)2", "space_group": "R-3m", "property": "relaxed structure and formation energy", "method": {"name": "r²SCAN", "program": "dft", "known_error": "On oxides and halides in our tests, it missed measured formation enthalpies by 0.07 eV per atom and volumes by 1% on average. Its competing phases and elements may have used any of our builds. Put on one zero, their energies agreed within 0.13 meV per atom in nine of ten, but about one magnetic run in fifty ended in another state."}, "notes": ["A learned potential took the relaxation's first steps, and DFT finished it. No distortion of lower symmetry was looked for, except any that an order of spins or orbitals brings, so the crystal may be unstable against one.", "The values with spin–orbit coupling rest on a further run, with no atom moved. All the others leave it out. In our tests on four compounds of Pb, formation energies lay 0.12 eV per atom below measured enthalpies on average without the coupling, and 0.03 below with it.", "The hull is built from a list of measured and predicted phases of these elements, in the same method. Most of those were relaxed by a learned potential and then loosely by DFT, which in a few left the potential's cell as it was.", "Without spin–orbit coupling, which lowers free atoms of Tl, Pb, Bi and Po, the cohesive energy is too high.", "A label such as O1 counts that element's sites, in the structure's order.", "The formation energy is relative to bcc K, fcc Pb, trigonal Se and O₂ molecules.", "Our list of phases has no other structure of this formula, so none was compared.", "The gap in r²SCAN is typically 20 to 30% too narrow, by our tests.", "With spin–orbit coupling a gap in r²SCAN is usually too narrow, so it needn't be nearer the real one than the gap without."], "values": {"formation_energy_eV_per_atom": -1.34, "energy_above_hull_meV_per_atom": 0, "cohesive_energy_eV_per_atom": 3.82, "band_gap_eV": 4.32, "gap_is_direct": false, "least_direct_gap_eV": 4.76, "density_g_per_cm3": 4.78, "volume_Å3_per_atom": 15.25, "magnetic_order": "none", "formation_energy_with_spin_orbit_eV_per_atom": -1.31, "band_gap_with_spin_orbit_eV": 3.97, "least_direct_gap_with_spin_orbit_eV": 4.39, "dimensions_of_bonding": 3, "is_polar": false, "nearest_neighbours_Å": {"Se–O": 1.64, "K–O": 2.63, "Pb–O": 2.64}, "neighbours": {"K": "10 O (1 at 2.63, 3 at 2.83 and 6 at 2.97 Å)", "Pb": "6 O at 2.64 Å", "Se": "4 O (1 at 1.64 and 3 at 1.65 Å) [SeO₄ tetrahedron]", "O1": "1 Se at 1.64 Å and 1 K at 2.63 Å", "O2": "1 Se at 1.65 Å, 1 Pb at 2.64 Å and 3 K (1 at 2.83 and 2 at 2.97 Å)"}, "shortest_distances_of_other_pairs_Å": {"K–K": 3.57}, "lowest_mixture_of_other_formulas": [{"formula": "K2SeO4", "space_group": "Pnma", "share_of_atoms": 0.538, "formation_energy_eV_per_atom": -1.55, "structure_is_from": "the Materials Project"}, {"formula": "PbSeO4", "space_group": "P2_1/c", "share_of_atoms": 0.462, "formation_energy_eV_per_atom": -1.043, "structure_is_from": "the Materials Project"}], "energy_above_that_mixture_meV_per_atom": -24}, "structure": {"cell": {"a": 5.699, "c": 21.149}, "sites": [["K", "6c", 0, 0, 0.1996], ["Pb", "3a", 0, 0, 0], ["Se", "6c", 0, 0, 0.4012], ["O", "6c", 0, 0, 0.3238], ["O", "18h", 0.1578, 0.8422, 0.5726]], "relaxed_in": "r²SCAN", "before_relaxation": {"source": "a calculated one, made by putting other elements into a structure from the Materials Project or the Crystallography Open Database and relaxing it with the learned potential PET-OMat", "space_group": "R-3m", "cell": {"a": 5.813, "c": 21.775}, "sites": [["K", "6c", 0, 0, 0.2013], ["Pb", "3a", 0, 0, 0], ["Se", "6c", 0, 0, 0.3996], ["O", "6c", 0, 0, 0.3233], ["O", "18h", 0.1576, 0.8424, 0.5744]]}}, "notes_on_the_results": {"notes": ["Through its 6 O, Pb shares corners with 6 Se. Through its 4 O, Se shares corners with 3 Pb. That count leaves out K.", "The relaxed crystal is itself among the listed phases, one built by analogy with a form of K₂PbS₂O₈.", "No moments survive from a start with parallel spins.", "The band gap is indirect, from a point near k = (0.27, 0.36, 1) to the zone-boundary point k = (0, 0, 1.5). The least direct gap lies at the zone-boundary point k = (0, 0, 1.5). Here k is in the reciprocal axes of the conventional cell."]}, "run_times": {"relaxation_and_ground_state": ["The learned potential PET-MAD, first guess at the structure, which DFT may not use (13 atoms): 11 s on 4 vCPUs (Intel Xeon).", "r²SCAN single point, 2 runs (13 atoms): 11 s (36 k-points) and 14 s (4×4×4 k-mesh, spin-polarised) on 4 vCPUs (Intel Xeon).", "r²SCAN relaxation (13 atoms, 4×4×4 k-mesh, 7 steps): 22 s on 4 vCPUs (Intel Xeon).", "r²SCAN relaxation (13 atoms, 196 k-points, 2 steps): 6 s on 16 vCPUs (AMD EPYC).", "r²SCAN single point with band energies, 3 runs (13 atoms, 4×4×4 k-mesh): from 10 s (bands at 7 k-points) to 25 s (bands at 51 k-points) on 4 vCPUs (Intel Xeon), summing to 58 s.", "r²SCAN+SOC single point with band energies, 2 runs (13 atoms, 36 k-points): 6 s (bands at 10 k-points) and 7 s (with a search for the band edges over many further k-points) on 16 vCPUs (AMD EPYC).", "Together these used 13 vCPU-minutes."]}}